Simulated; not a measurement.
{"formula": "NiAl12", "space_group": "Im-3", "property": "relaxed structure and formation energy", "method": {"name": "r²SCAN", "program": "dft", "known_error": "On alloys and other crystals with few anions or none in our tests, it missed measured formation enthalpies by 0.05 eV per atom and volumes by 1.5% on average. Its competing phases and elements may have used any of our builds. Put on one zero, their energies agreed within 0.13 meV per atom in nine of ten, but about one magnetic run in fifty ended in another state."}, "notes": ["A learned potential took the relaxation's first steps, and DFT finished it. No distortion of lower symmetry was looked for, except any that an order of spins or orbitals brings, so the crystal may be unstable against one.", "The hull is built from a list of measured and predicted phases of these elements, in the same method. Most of those were relaxed by a learned potential and then loosely by DFT, which in a few left the potential's cell as it was.", "In our tests the cohesive energies of 22 transition metals missed by 0.4 eV per atom on average, and a compound carries its elements' errors in proportion.", "The states at the Fermi level are averaged over about 0.1 eV.", "The formation energy is relative to ferromagnetic fcc Ni and fcc Al.", "Our list of phases has no other structure of this formula, so none was compared."], "values": {"formation_energy_eV_per_atom": -0.041, "energy_above_hull_meV_per_atom": 85, "cohesive_energy_eV_per_atom": 3.71, "band_gap_eV": 0.0, "states_at_fermi_level_per_eV_per_atom": 0.43, "unenhanced_sommerfeld_coefficient_mJ_per_K2_per_mol_of_atoms": 1.01, "density_g_per_cm3": 3.08, "volume_Å3_per_atom": 15.87, "magnetic_order": "none", "dimensions_of_bonding": 3, "is_polar": false, "nearest_neighbours_Å": {"Ni–Al": 2.68}, "neighbours": {"Ni": "12 Al at 2.68 Å [icosahedron]", "Al": "1 Ni at 2.68 Å and 10 Al at 2.74 to 2.88 Å"}, "lowest_mixture_of_other_formulas": [{"formula": "Al", "share_of_atoms": 0.692}, {"formula": "NiAl3", "space_group": "Pnma", "share_of_atoms": 0.308, "formation_energy_eV_per_atom": -0.412, "structure_is_from": "the Materials Project"}], "energy_above_that_mixture_meV_per_atom": 85}, "structure": {"cell": {"a": 7.445}, "sites": [["Ni", "2a", 0, 0, 0], ["Al", "24g", 0, 0.1874, 0.3066]], "relaxed_in": "r²SCAN", "before_relaxation": {"source": "a guess, made by putting other elements into another crystal's structure, and relaxing or resizing it with learned potentials", "space_group": "Im-3", "cell": {"a": 7.428}, "sites": [["Ni", "2a", 0, 0, 0], ["Al", "24g", 0, 0.187, 0.307]]}}, "notes_on_the_results": {"notes": ["The relaxed crystal is itself among the listed phases, one built by analogy with a form of MnAl₁₂.", "No lower state came from starting with parallel or opposed spins."]}, "run_times": {"relaxation_and_ground_state": ["The learned potential PET-OMat, first guess at the structure, which DFT may not use (13 atoms): 7 s on 4 vCPUs (Intel Xeon).", "r²SCAN single point, 5 runs (13 atoms): from 4 s (6×6×6 k-mesh, light settings) to 8 s (6×6×6 k-mesh, spin-polarised, light settings) on 4 vCPUs (AMD EPYC), summing to 30 s.", "r²SCAN single point, 2 runs (26 atoms, 108 k-points, spin-polarised, light settings): 5 to 12 s each on 16 vCPUs (AMD EPYC).", "r²SCAN relaxation (13 atoms, 6×6×6 k-mesh, 5 steps): 6 s on 16 vCPUs (AMD EPYC).", "r²SCAN single point with band energies (13 atoms, 6×6×6 k-mesh, bands at 64 k-points): 9 s on 4 vCPUs (AMD EPYC).", "Together these used 9.2 vCPU-minutes."]}}